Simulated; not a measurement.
{"formula": "LaMg7Al5", "space_group": "Imm2", "property": "optical response and colour of a metal", "method": {"name": "r²SCAN", "program": "dft", "known_error": "In our tests on 21 metals, its reflectance near 633 nm missed the measured one by 4 percentage points in the median, but by 19 to 28 in copper, TiN and AuAl₂, and in an earlier test by 38 in VN."}, "notes": ["The spectrum is that of independent particles, without local fields or spin–orbit coupling. The free electrons' damping isn't calculated, but taken as 0.1 eV. The transitions between bands are smeared by 0.1 eV, and their lifetimes, which would smooth peaks and dips, are left out.", "A reflectance is a flat surface's at normal incidence, and the colour is that of its mirror reflection in daylight. They and ε are means over polarisations. The film is free-standing and has that mean ε, and the sunlight is AM1.5G. The sphere is far smaller than the wavelength, and a value for a range is a mean over photon energy.", "r²SCAN misplaces the f levels of La, so the transitions from or to them are unreliable.", "The lowest plasmon is taken as the first energy at which ε₁ rises through zero with an ε₂ under 2, or under 5 if that zero is sharp. The strongest peak of energy loss can lie far higher. Over 8 eV ε₁ often grazes zero, so the plasmon can be many eV wide, and another zero could have counted. Its energy hasn't been tested against measurement."], "structure": {"cell": {"a": 5.615, "b": 9.818, "c": 9.871}, "sites": [["La", "2a", 0, 0, 0], ["Mg", "2a", 0, 0, 0.3439], ["Mg", "2a", 0, 0, 0.6417], ["Mg", "2b", 0, 0.5, 0.2696], ["Mg", "4d", 0, 0.2897, 0.4904], ["Mg", "4d", 0, 0.3517, 0.9882], ["Al", "2b", 0, 0.5, 0.7066], ["Al", "8e", 0.2496, 0.2443, 0.2394]], "relaxed_in": "r²SCAN", "starting_structure": "a calculated one from the Alexandria database"}, "values": {"unscreened_plasma_energy_of_free_electrons_eV": 4.82, "least_unscreened_plasma_energy_over_polarisations_eV": 4.01, "polarisation_of_plasmon_and_onset": "along a", "lowest_plasmon_eV": 12.66, "interband_onset_eV": null, "reflectance_percent": {"450 nm": 74, "550 nm": 76, "633 nm": 77, "650 nm": 77}, "permittivity_at_633_nm": {"ε1": -24, "ε2": 24}, "interband_ε2": {"0.5 eV": 127, "0.75 eV": 90, "1 eV": 59, "1.25 eV": 48, "1.5 eV": 42, "2 eV": 23, "3 eV": 10, "5 eV": 2.6}, "plasmonic_quality_−ε1/ε2_at_633_nm": 0.98, "colour_CIELAB": {"L*": 90, "a*": 0, "b*": 1, "C*": 1}, "sunlight_absorbed_by_an_opaque_piece_percent": 23, "daylight_through_a_10_nm_film_percent": 17, "width_of_hyperbolic_range_eV": 0.0, "absorption_of_a_small_sphere_in_water_um2_per_um3": {"400 to 700 nm": 9.9, "700 to 1350 nm": 2.5}, "mean_interband_ε2_from_800_to_2500_nm": 69}, "ground_state": {"method": "r²SCAN", "program": "dft", "energy_above_hull_meV_per_atom": 26, "magnetic_order": "none"}, "notes_on_the_results": {"notes": ["The free electrons' plasma energy is 4.82 eV (5.8 along a, 4.5 along b and 4.0 along c). The plasmon is given for light polarised along a, where the crystal conducts best. With the transitions between bands, the lowest plasmon lies at 12.66 eV, where that polarisation's ε₁ rises through zero and ε₂, with the free electrons' part, is 0.08.", "For light polarised along a, the ε₂ of the transitions between bands is already over 1 at 0.3 eV, the lowest energy that is looked at, so no onset is given. A clear window, in which it stays under 1 just above the plasmon, is looked for only where the plasmon lies under 5 eV.", "At 633 nm, depending on the polarisation, it reflects 79% along a, 77% along b and 75% along c, a contrast of 4 points.", "The absorption of a small sphere of it in water has no strong, clear peak between 0.5 and 5 eV, but rises to 106 μm² per μm³ by 5 eV. The sphere's plasmon needs ε₁ near −3.5 and a small ε₂."]}, "run_times": {"this_property": ["r²SCAN single point with independent-particle optics (13 atoms, 256 k-points, 90 empty bands, k·p interpolation between the k-points): 39 min on 4 vCPUs (AMD EPYC 9R45)."]}}